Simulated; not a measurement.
{"formula": "Sc2TaCo9", "space_group": "R-3m", "property": "Bader charges", "method": {"name": "r²SCAN, with Bader's analysis of the density", "program": "our DFT code", "known_error": "In our tests on over 100 crystals, our DFT code's and VASP's mean charges of an element differed by 0.01 e in the median, and by about 0.3 e at most, in perchlorates, where our DFT code's match a calculation with all the electrons."}, "notes": ["Sites are numbered by element in the order of the structure's list, and are given only where an element's atoms differ by 0.05 e or more.", "A Bader charge is not an oxidation state: in a salt it's usually smaller, and in an alloy it also counts how the atoms share the space.", "Our own script averages the atoms' charges, and gives any maximum of the density on a bond between two like atoms of a non-metal or metalloid to those atoms.", "Electrons between the atoms, as in an electride, count as an atom's unless the density has a maximum there.", "The values leave out spin–orbit coupling.", "The remaining notes are on the crystal's structure and ground state.", "r²SCAN puts the magnetic metals Cr, Fe and Co too low in energy beside many of their compounds, so one that has been made can seem unstable, most of all where that element is among its competing phases.", "r²SCAN can give a metal moments that are too large, or that the real one lacks, and can choose the wrong order."], "structure": {"cell": {"a": 4.748, "c": 23.711}, "sites": [["Sc", "6c", 0, 0, 0.1407], ["Ta", "3a", 0, 0, 0], ["Co", "3b", 0, 0, 0.5], ["Co", "6c", 0, 0, 0.3337], ["Co", "18h", 0.166, 0.834, 0.2512]], "relaxed_in": "r²SCAN", "starting_structure": "a calculated one from the Alexandria database"}, "values": {"mean_charges_e": {"Sc": 1.5, "Ta": 1.18, "Co": -0.46}, "charges_of_unlike_sites_e": {"Co1": -0.7, "Co2": -0.36, "Co3": -0.46}, "mean_basin_volumes_Å3": {"Sc": 10.3, "Ta": 15.8, "Co": 13.1}}, "ground_state": {"method": "r²SCAN", "program": "our DFT code", "energy_above_hull_meV_per_atom": 87, "magnetic_order": "ferromagnetic"}, "run_times": {"this_property": ["Our DFT code, r²SCAN single point with Bader charges (12 atoms, 784 k-points, spin-polarised): 49 s on 16 vCPUs (Intel Xeon)."]}}